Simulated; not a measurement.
{"formula": "Si2Te3", "space_group": "P-31m", "property": "Bader charges", "method": {"name": "r²SCAN+rVV10, with Bader's analysis of the density", "program": "our DFT code", "known_error": "In our tests on over 100 crystals, our DFT code's and VASP's mean charges of an element differed by 0.01 e in the median, and by about 0.3 e at most, in perchlorates, where our DFT code's match a calculation with all the electrons."}, "notes": ["Sites are numbered by element in the order of the structure's list, and are given only where an element's atoms differ by 0.05 e or more.", "A Bader charge is not an oxidation state: in a salt it's usually smaller, and in an alloy it also counts how the atoms share the space.", "Our own script averages the atoms' charges, and gives any maximum of the density on a bond between two like atoms of a non-metal or metalloid to those atoms.", "Electrons between the atoms, as in an electride, count as an atom's unless the density has a maximum there.", "The values leave out spin–orbit coupling."], "values": {"mean_charges_e": {"Si": 0.6, "Te": -0.4}, "charges_of_unlike_sites_e": {"Si1": 0.54, "Si2": 0.66}, "mean_basin_volumes_Å3": {"Si": 16.7, "Te": 36.0}}, "structure": {"cell": {"a": 6.783, "c": 7.09}, "sites": [["Si", "2c", "1/3", "2/3", 0], ["Si", "2e", 0, 0, 0.1613], ["Te", "6k", 0.3569, 0, 0.2565]], "relaxed_in": "r²SCAN+rVV10", "starting_structure": "a calculated one from the Alexandria database"}, "ground_state": {"method": "r²SCAN+rVV10", "program": "our DFT code", "energy_above_hull_meV_per_atom": 97, "magnetic_order": "none"}, "notes_on_the_results": {"notes": ["The remaining notes are on the crystal's structure and ground state.", "The crystal lies 97 meV per atom above another structure of this formula, one from our own calculations in space group P1."]}, "run_times": {"this_property": ["Our DFT code, r²SCAN+rVV10 single point with Bader charges (10 atoms, 448 k-points): 11 s on 16 vCPUs (AMD EPYC)."]}}